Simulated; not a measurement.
{"formula": "BaCo6As4", "space_group": "I4/mmm", "property": "optical response and colour of a metal", "method": {"name": "r²SCAN", "program": "dft", "known_error": "In our tests on 21 metals, its reflectance near 633 nm missed the measured one by 4 percentage points in the median, but by 19 to 28 in copper, TiN and AuAl₂, and in an earlier test by 38 in VN."}, "notes": ["The spectrum is that of independent particles, without local fields or spin–orbit coupling. The free electrons' damping isn't calculated, but taken as 0.1 eV. The transitions between bands are smeared by 0.1 eV, and their lifetimes, which would smooth peaks and dips, are left out.", "A reflectance is a flat surface's at normal incidence, and the colour is that of its mirror reflection in daylight. They and ε are means over polarisations. The film is free-standing and has that mean ε, and the sunlight is AM1.5G. The sphere is far smaller than the wavelength, and a value for a range is a mean over photon energy.", "The lowest plasmon is taken as the first energy at which ε₁ rises through zero with an ε₂ under 2, or under 5 if that zero is sharp. The strongest peak of energy loss can lie far higher. Over 8 eV ε₁ often grazes zero, so the plasmon can be many eV wide, and another zero could have counted. Its energy hasn't been tested against measurement.", "The remaining notes are on the crystal's structure and ground state.", "r²SCAN puts the magnetic metals Cr, Fe and Co too low in energy beside many of their compounds, so one that has been made can seem unstable, most of all where that element is among its competing phases."], "structure": {"cell": {"a": 3.791, "c": 23.811}, "sites": [["Ba", "2a", 0, 0, 0], ["Co", "4d", 0, 0.5, 0.25], ["Co", "8g", 0, 0.5, 0.1376], ["As", "4e", 0, 0, 0.1945], ["As", "4e", 0, 0, 0.416]], "relaxed_in": "r²SCAN", "starting_structure": "a calculated one from the Alexandria database"}, "values": {"unscreened_plasma_energy_of_free_electrons_eV": 3.27, "least_unscreened_plasma_energy_over_polarisations_eV": 2.24, "polarisation_of_plasmon_and_onset": "across c", "lowest_plasmon_eV": 14.08, "interband_onset_eV": null, "reflectance_percent": {"450 nm": 40, "550 nm": 47, "633 nm": 53, "650 nm": 54}, "permittivity_at_633_nm": {"ε1": -2.3, "ε2": 14}, "interband_ε2": {"0.5 eV": 47, "0.75 eV": 43, "1 eV": 36, "1.25 eV": 27, "1.5 eV": 22, "2 eV": 14, "3 eV": 9.0, "5 eV": 7.3}, "plasmonic_quality_−ε1/ε2_at_633_nm": 0.16, "colour_CIELAB": {"L*": 74, "a*": 3, "b*": 7, "C*": 8}, "sunlight_absorbed_by_an_opaque_piece_percent": 45, "daylight_through_a_10_nm_film_percent": 35, "width_of_hyperbolic_range_eV": 0.0, "absorption_of_a_small_sphere_in_water_um2_per_um3": {"400 to 700 nm": 21, "700 to 1350 nm": 6.0}, "mean_interband_ε2_from_800_to_2500_nm": 34}, "ground_state": {"method": "r²SCAN", "program": "dft", "energy_above_hull_meV_per_atom": 100, "magnetic_order": "none"}, "notes_on_the_results": {"notes": ["The free electrons' plasma energy is 3.27 eV (3.7 across c and 2.2 along c). The plasmon is given for light polarised across c, where the crystal conducts best. That polarisation's ε₁ first rises through zero at 0.91 eV, but with an ε₂ of 35 that is too damped to count as a plasmon. The lowest zero that is sharp, or has little loss, is the plasmon at 14.08 eV.", "For light polarised across c, the ε₂ of the transitions between bands is already over 1 at 0.3 eV, the lowest energy that is looked at, so no onset is given. A clear window, in which it stays under 1 just above the plasmon, is looked for only where the plasmon lies under 5 eV.", "At 633 nm, depending on the polarisation, it reflects 51% across c and 56% along c, a contrast of 5 points.", "The absorption of a small sphere of it in water has no strong, clear peak between 0.5 and 5 eV, but rises to 64 μm² per μm³ by 5 eV. The sphere's plasmon needs ε₁ near −3.5 and a small ε₂.", "From 2.35 eV to 3.20 eV, ε₁ is negative for one polarisation and positive for another, and that is the widest of several such stretches. But to count as hyperbolic it has to be larger in size than ε₂ in both, and no such range is 0.05 eV wide. Within that stretch it comes nearest at 2.60 eV, where ε is −1.8 + 12i across c and 2.5 + 6.8i along c."]}, "run_times": {"this_property": ["r²SCAN single point with independent-particle optics (11 atoms, 400 k-points, 100-point k-mesh for the optics, 175 bands, k·p interpolation between the k-points): 87 s on 4 vCPUs (AMD EPYC)."]}}